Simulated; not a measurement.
{"formula": "C6H7ClO3", "space_group": "Pnma", "property": "refractive index and optical absorption", "method": {"name": "r²SCAN+rVV10 by independent particles, moved to HSE06's gap, without excitons, local fields, phonons or spin–orbit coupling", "program": "dft", "known_error": "In our tests on three crystals of molecules or rare-gas atoms the refractive index was 6 to 9% too high, partly because their relaxed cells are denser than the measured ones."}, "notes": ["Local fields, which are strong in a molecule or a molecular ion, would lower the index most along its bonds, and can halve the birefringence, though they hardly changed a carbonate's.", "The onsets rest on HSE06's gap, which is too narrow in such crystals, and leave out excitons, which lower a real edge and so take back much of that error, or reverse it. In our two tests, that gap lay 0.3 and 0.4 eV above the measured edge of absorption.", "The remaining notes are on the crystal's structure and ground state.", "In a crystal of molecules, the gap in r²SCAN+rVV10 was typically 35 to 45% narrower than by G₀W₀ in our tests."], "values": {"refractive_index_at_long_wavelengths": 1.74, "electronic_permittivity": 3.02, "refractive_index_at_589_nm": 1.79, "refractive_index_at_589_nm_by_polarisation": {"along a": 1.87, "along b": 1.51, "along c": 1.94}, "birefringence_at_long_wavelengths": 0.371, "birefringence_at_589_nm": 0.431, "abbe_number": 20, "onset_of_direct_absorption_at_1_per_μm_eV": 4.04, "onset_above_band_gap_eV": 0.01, "onset_of_direct_absorption_at_10_per_μm_eV": 4.09, "direct_absorption_at_589_nm_per_μm": 0, "efficiency_of_an_ideal_solar_cell_0.5_μm_thick_by_direct_absorption_percent": 0.0}, "structure": {"cell": {"a": 9.607, "b": 6.361, "c": 11.071}, "sites": [["C", "4c", 0.0681, 0.25, 0.0417], ["C", "4c", 0.1095, 0.25, 0.2664], ["C", "4c", 0.1255, 0.25, 0.9243], ["C", "4c", 0.1564, 0.25, 0.1397], ["C", "4c", 0.2709, 0.25, 0.9126], ["C", "4c", 0.35, 0.25, 0.0141], ["H", "4c", 0.0912, 0.25, 0.7529], ["H", "4c", 0.1981, 0.25, 0.3275], ["H", "4c", 0.3191, 0.25, 0.8241], ["H", "4c", 0.3743, 0.25, 0.5117], ["H", "4c", 0.4627, 0.25, 0.0147], ["H", "8d", 0.0443, 0.1122, 0.2834], ["O", "4c", 0.0385, 0.25, 0.833], ["O", "4c", 0.2941, 0.25, 0.1237], ["O", "4c", 0.4308, 0.25, 0.437], ["Cl", "4c", 0.1831, 0.25, 0.6033]], "relaxed_in": "r²SCAN+rVV10", "starting_structure": "a measured one from the Crystallography Open Database"}, "ground_state": {"method": "r²SCAN+rVV10", "program": "dft", "energy_above_hull_meV_per_atom": 224, "magnetic_order": "none"}, "notes_on_the_results": {"notes": ["Every transition is moved up by 0.85 eV, which makes the least direct gap 4.03 eV, as in HSE06. That is also its band gap.", "The transition across r²SCAN+rVV10's least direct gap, at Γ, is forbidden or nearly so: its Kane energy 2|p|²/m is under 0.01 eV. The first transition at that point whose mean Kane energy is 1 eV or more lies 0.71 eV higher. But absorption is strong just above that gap, so the transition across the least direct gap doesn't describe the edge.", "Some polarisation reaches 1 per μm at 4.03 eV, and at 4.23 eV all of them do, a spread of 0.20 eV. By axis, it is first reached at 4.09 eV along a, 4.23 eV along b and 4.03 eV along c.", "Up to 11 eV, the mean ε₂, smoothed by 0.1 eV, has 5 peaks, of which the lowest in energy and the most prominent are 2.4 at 4.3 eV, 5.5 at 5.8 eV, 1.9 at 7.0 eV and 1.6 at 8.0 eV.", "The remaining notes are on the crystal's structure and ground state.", "Its volume ends 5% smaller than in the measured structure from which it began. The calculation leaves out thermal and zero-point expansion."]}, "run_times": {"this_property": ["HSE06 single point with band energies (68 atoms, 12 k-points, bands at 6 k-points): 23 s on 32 vCPUs (AMD EPYC).", "r²SCAN+rVV10 single point with independent-particle optics (68 atoms, 24 k-points, 12-point k-mesh for the optics, 276 bands, k·p interpolation between the k-points): 37 s on 16 vCPUs (AMD EPYC).", "r²SCAN+rVV10 single point with independent-particle optics (68 atoms, 24 k-points, 1 k-point for the optics, 95 empty bands): 26 s on 16 vCPUs (AMD EPYC).", "Together these used 29 vCPU-minutes."]}}